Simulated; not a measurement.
{"formula": "K2LiCdBr5", "space_group": "Cmc2_1", "property": "effective masses", "method": {"name": "r²SCAN+rVV10 without spin–orbit coupling or phonons, as the bare bands' conductivity masses, averaged over each edge's carriers at 300 K", "program": "The DFT code and BoltzTraP2 26.3.1", "known_error": "We have no test on bands as narrow as its holes', whose masses depend strongly on the functional, and whose real carriers often hop as small polarons, while in our tests the electrons' masses of 12 semiconductors were 8% off HSE06's."}, "notes": ["A carrier's mass is the harmonic mean over directions.", "The distance to the next band is the least at one k-point, among the states within 0.1 eV of the edge.", "Values are capped at 50 mₑ. A heavier mass is only rough, and the interpolation's noise can make it far too light.", "Coordinates of k are in the reciprocal axes of the conventional cell.", "The remaining notes are on the crystal's structure and ground state.", "The gap of a halide in r²SCAN+rVV10 is typically 25 to 35% too narrow, by our tests."], "values": {"electron_mass_mₑ": 0.43, "electron_masses_by_direction_mₑ": {"along a": 0.36, "along b": 0.44, "along c": 0.52}, "electron_density_of_states_mass_mₑ": 0.42, "effective_density_of_conduction_states_at_300_K_per_cm3": 6.8e+18, "conduction_bottom_at": "Γ", "distance_to_the_next_conduction_band_eV": 0.48, "hole_mass_mₑ": 3.9, "hole_masses_by_direction_mₑ": {"along a": 1.5, "along c": 8.7, "along b": "over 50"}, "hole_density_of_states_mass_mₑ": 5.8, "effective_density_of_valence_states_at_300_K_per_cm3": 3.5e+20, "valence_top_at": "zone-boundary point k = (0, 1, 0)", "distance_to_the_next_valence_band_eV": 0.0}, "structure": {"cell": {"a": 4.238, "b": 18.524, "c": 13.367}, "sites": [["K", "4a", 0, 0.1068, 0], ["K", "4a", 0, 0.1284, 0.3716], ["Li", "4a", 0, 0.4412, 0.2432], ["Cd", "4a", 0, 0.2092, 0.6616], ["Br", "4a", 0, 0.0607, 0.6429], ["Br", "4a", 0, 0.2842, 0.0214], ["Br", "4a", 0, 0.3062, 0.3052], ["Br", "4a", 0, 0.3534, 0.6812], ["Br", "4a", 0, 0.5018, 0.4036]], "relaxed_in": "r²SCAN+rVV10", "starting_structure": "a calculated one from the Alexandria database"}, "ground_state": {"method": "r²SCAN+rVV10", "program": "dft", "energy_above_hull_meV_per_atom": 9, "magnetic_order": "none"}, "notes_on_the_results": {"notes": ["The valence band comes within 0.02 eV of its top at Γ too.", "Holes, whose edge lies at the zone-boundary point k = (0, 1, 0): 1.52 mₑ along a, 8.69 along c and 260 along b, with a harmonic mean of 3.86. Their band comes within 0.02 eV of that edge at Γ, where the gap counts as direct. Their density-of-states mass, with all bands and valleys, is 5.82 mₑ. At the edge's own wavevector, the next band lies 0.07 eV lower. Among the states within 0.1 eV of the edge, that vertical distance falls to zero."]}, "run_times": {"this_property": ["r²SCAN+rVV10 single point with band energies, 6 runs (18 atoms, 20 k-points): from 8 s (bands at 28 k-points) to 2.1 min (bands at 320 k-points) on 16 vCPUs, summing to 5.4 min.", "BoltzTraP2, band interpolation and Boltzmann transport (18 atoms, 13 bands, 295 irreducible k-points): 11 s on 4 vCPUs (Intel Xeon).", "Together these used 87 vCPU-minutes."]}}